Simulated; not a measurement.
{"material": "amorphous Ta₅₂Hf₄₈ oxide", "nominal_atomic_percent": {"Hf": 14.72, "O": 69.33, "Ta": 15.95}, "how_its_cells_were_made": "The learned potential PET-MAD-S 1.6 cooled 6 melts of about 100 atoms (starting temperature 4300 to 4500 K) at 95 to 99 K/ps, with its pressure corrected to DFT's, to 45% of their starting temperature, and then to 300 K in a few ps. VASP, in r²SCAN+rVV10 without spin, then relaxed each glass's atoms and volume at 0 K. Springs kept the hot anions from pairing. So fast a quench leaves more disorder than a real glass has, and the composition may really crystallise or unmix.", "cells": 6, "density": {"method": "The volume that VASP's r²SCAN+rVV10 gave after the learned potential's quench.", "known_error": "It was 4% from the measured density (root mean square) in 45 oxide glasses and dense films.", "g_per_cm3": 8.47}, "thermal_conductivity": {"method": "Calculated by the harmonic theory of Allen and Feldman, in r²SCAN+rVV10 without spin, by our plane-wave PAW DFT code. That relaxed each cell's atoms again at its volume, to 0.003 eV/Å, and found its force constants by perturbation theory, at 500 eV and Γ. They were interpolated to 4×4×4 wavevectors, with the long-ranged forces of the Born charges. A mode's diffusivity sums its couplings to the others by the heat flux, and we gave that sum's delta function a Gaussian's standard deviation of 1.1 meV, which is four spacings of the lower half of the modes. The modes have Bose–Einstein statistics, and the structure is frozen at every temperature. Anharmonicity, the long free paths of sound waves, any electrons' heat and a film's interfaces are left out.", "known_error": "It usually reads low, and it failed its check on films. For about 55 bulk oxide glasses at room temperature, it gave a median 0.8 of the measured value, and 0.65 to 1.1 for eight in ten. About a quarter of those were measured as diffusivities, which we multiplied by our own heat capacities. For 19 oxide and nitride films the median was 0.8 too, but that range was 0.5 to 1.6, and it predicted the changes between one laboratory's films no better than assuming none. In–Zn and In–Ga–Zn oxides read 0.45 to 0.75, and no oxide of Hf or Zr could be checked. Other temperatures are nearly unchecked, and the cold values can be much lower still, as Si₃N₄'s was at 100 K.", "numerical_tests": "In tests on three to fourteen oxide cells each, other k-points, a higher cutoff or HSE06 moved the value at 300 K by under 2%. Twice the atoms moved Al₂O₃'s by 2%, and SiO₂'s by −1 ± 8%. VASP's force constants, with our own sum, agreed within 3% in two cells.", "cautions": ["Some of these results are doubtful; see the notes after them."], "at_300_k_w_per_m_k": 0.75, "its_standard_error_over_the_cells": 0.01, "by_cell_at_300_k_w_per_m_k": {"1": 0.739, "2": 0.797, "3": 0.728, "4": 0.732, "5": 0.776, "6": 0.725}, "thermal_diffusivity_at_300_k_mm2_per_s": 0.315, "by_temperature_w_per_m_k": {"100 K": 0.378, "150 K": 0.513, "200 K": 0.615, "250 K": 0.692, "300 K": 0.75, "400 K": 0.824, "500 K": 0.867, "600 K": 0.894}, "notes_on_the_results": {"cautions": ["In cell 6, some interpolated modes away from Γ are imaginary, and are left out."]}}, "minimum_thermal_conductivity": {"method": "Cahill and Pohl's formula, for comparison, with the speeds of sound from Voigt's averages of VASP's r²SCAN+rVV10 elastic constants. For those a learned potential proposed how the ions follow a strain.", "known_error": "For about 75 oxides and nitrides, the value at 300 K was a median 1.0 times the measured one, and 0.7 to 1.6 for eight in ten. Such cells' Young's moduli average about a fifth under the measured ones, so the speeds are probably a tenth low.", "longitudinal_and_transverse_speeds_km_per_s": [4.21, 2.3], "at_300_k_w_per_m_k": 0.82, "at_high_temperature_w_per_m_k": 0.89}, "thermodynamics": {"method": "Our harmonic sums over the same r²SCAN+rVV10 modes of our DFT code, at constant volume.", "known_error": "They weren't checked against measurements. They leave out anharmonicity, expansion, the glass transition and the configurational entropy.", "heat_capacity_j_per_g_k": {"100 K": 0.121, "150 K": 0.178, "200 K": 0.222, "250 K": 0.255, "300 K": 0.281, "400 K": 0.314, "500 K": 0.333, "600 K": 0.345}, "vibrational_entropy_at_300_k_j_per_k_and_mole_of_atoms": 20.4, "zero_point_energy_mev_per_atom": 70.1}, "vibrations": {"method": "Our sums over the same harmonic r²SCAN+rVV10 modes and Allen–Feldman diffusivities of our DFT code, with the cells pooled. A participation ratio is 1 where all atoms share a mode's energy equally.", "known_error": "They weren't checked against measurements. In four cells of various glasses, VASP's wavenumbers agreed within about 5 cm⁻¹ (root mean square). So small a cell describes the lowest band poorly, and overstates a localised mode's participation ratio.", "columns": ["per cent of the modes", "their mean diffusivity in mm²/s", "per cent of the conductivity at 300 K", "their mean participation ratio at Γ", "per cent of the infrared intensity at Γ, by the Born charges of every cell"], "by_wavenumber_per_cm": {"0 to 100": [10.9, 0.499, 22.9, 0.24, 0.9], "100 to 200": [18.7, 0.331, 25.3, 0.31, 4.8], "200 to 300": [15.3, 0.263, 15.2, 0.36, 13.5], "300 to 400": [13.1, 0.276, 12.3, 0.33, 20.0], "400 to 500": [12.6, 0.254, 9.4, 0.28, 17.2], "500 to 600": [9.7, 0.248, 6.0, 0.22, 14.6], "600 to 700": [8.0, 0.297, 4.8, 0.21, 15.1], "700 to 800": [5.0, 0.33, 2.6, 0.23, 7.2], "800 to 900": [4.1, 0.242, 1.3, 0.15, 4.1], "900 to 1000": [2.4, 0.132, 0.3, 0.09, 2.4], "1000 to 1100": [0.2, 0.054, 0.0, 0.04, 0.2]}}, "dielectric_response": {"method": "Perturbation theory in r²SCAN+rVV10 by our DFT code, on a shifted 2×2×2 mesh, with the ions' part from the harmonic modes at Γ. One soft mode can dominate that part in a cell, so these are medians over every cell.", "known_error": "These weren't themselves checked against measurements. In 356 oxide cells both constants were a median 2% above those of a method in VASP, whose static constant erred by about 25% against measured oxides. That one was 1.6 to 1.8 times too high for five of nine films with much La or Zr, and only 0.4 to 0.6 of the four highest measured constants, those of Nb₂O₅, SrTa₂O₆, LaLuO₃ and a bismuth borate.", "electronic_dielectric_constant": 4.34, "static_dielectric_constant": 20.4, "mean_born_charges_e": {"Hf": 5.2, "O": -2.49, "Ta": 6.02}}, "run_times": ["r²SCAN+rVV10 relaxation, perturbation theory with a field and Allen–Feldman sums in our DFT code, 6 runs (98 to 101 atoms): 694 to 807 s each on 16 vCPUs (AMD EPYC)."]}